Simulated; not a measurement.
{"material": "TaRh₃ on Ge(001)", "family": "metallic compounds on silicon and germanium", "design": {"semiconductor": "Ge", "face": "(001)", "contact": "TaRh3"}, "name": "TaRh₃ on Ge(001)", "semiconductor": "Ge", "semiconductor_face": "(001)", "contact": "TaRh3", "contact_structure": "relaxed from COD 1537859", "contact_space_group": "Pm-3m", "spin": "none, so any magnetic order is left out", "terminating_element": null, "segregated_element": null, "method": "Periodic cells of alternating semiconductor and contact, each with two interfaces and its own orientation of the contact, which takes the strain. The learned potential PET-MAD chose each cell's endings and arrangement. Our DFT code then relaxed all but the semiconductor's middle in r²SCAN (PAW, 480 eV). A barrier joins r²SCAN's Fermi level to the bulk's HSE06 band edges through the electrostatic potential in that middle, with spin–orbit coupling in the valence edge. It and the interface energy are means of the cell's two interfaces. The interface energy is against the bulk semiconductor and the strained contact, whose strain energy is the learned potential's, at the chemical potentials given, which are in the middle of any range that is left free, and against the pure element for any added atoms. That with no reservoir has each cell at the potentials that favour it least, of those that the two crystals allow. A relaxation has settled once its forces are under 0.12 eV/Å and the next step promises under 0.03 eV, or once they are under 0.35 eV/Å and two steps have gained under 0.03 eV.", "check_against_measurements": {"summary": "This method failed its comparison with measurements on such contacts. Against published barriers of 12 compound contacts on Si and Ge, half of them sputtered nitrides and most with one reading, it was 0.30 eV off (root mean square). The difference between two contacts was 0.36 eV off, which is worse than the 0.26 eV of predicting none, and had the right sign in only 7 of 18 pairs that differ by 0.2 eV or more. Three of the nitrides, including the worst miss, had an amorphous layer at the interface, which the calculation lacks, but it fails without them too. SiGe and interface energies are unchecked. So these values are this method's, and aren't known to be a real contact's.", "properties": {}}, "known_limit": "In the comparison with measurements, six of the seven contacts on Ge whose electron barriers were calculated under 0.35 eV measure 0.49 to 0.60 eV. So a low calculated electron barrier on Ge, or a high one for holes, is probably not a real contact's.", "notes": ["every interface is clean and at 0 K; the search lets the outer 3 to 4 Å of each crystal mix, which for a reactive metal can take up most or all of the contact, as that may be only 11 Å thick", "the search is short and can miss the lowest arrangement, and the barriers have no image lowering or band bending", "the k-mesh is shifted to leave out the zone's centre, so states at a band's very edge aren't sampled; a negative barrier means that the Fermi level lies in the band, and its size is rough", "VASP supplied the band edges' small steps from the k-mesh to the true extrema, and the spin–orbit shift"], "caution": "Some of these results are doubtful; see the notes after them.", "electron_barrier_eV": 0.58, "hole_barrier_eV": 0.07, "hse06_band_gap_eV": 0.65, "interface_energy_J_per_m2": 0.54, "interface_energy_with_no_reservoir_J_per_m2": 1.0, "values_are": "means over the cells", "cells_without_a_result": 0, "barrier_standard_error_eV": 0.07, "barrier_standard_error_is": "from the 0.14 eV by which such a contact's cells usually scatter", "chemical_potentials_against_the_elements_eV": {"Ge": 0.0, "Ta": -1.3, "Rh": -0.43}, "cells": [{"contact_face": "(100)", "contact_strains_percent": [3.9, 3.9], "area_angstrom2": 64.4, "formula": "Ge60Rh44Ta12", "electron_barrier_eV": 0.43, "hole_barrier_eV": 0.23, "interface_energy_J_per_m2": 0.3, "k_mesh": [4, 4, 1], "largest_force_eV_per_angstrom": 0.053, "relaxation_settled": true, "thickest_mixed_layer_angstrom": 0.0, "contact_atoms": 56, "contact_atoms_over_3.6_angstrom_from_the_semiconductors": 32, "structure_from_the_learned_potential": {"lattice_angstrom": [[8.027, 0.0, 0.0], [0.0, 8.027, 0.0], [-2.017, 2.004, 33.998]], "species": ["Rh", "Rh", "Rh", "Rh", "Ta", "Ta", "Ta", "Ta", "Rh", "Rh", "Rh", "Rh", "Rh", "Rh", "Rh", "Rh", "Ge", "Ge", "Ge", "Ge", "Ge", "Ge", "Ge", "Ge", "Ge", "Ge", "Ge", "Ge", "Ge", "Ge", "Ge", "Ge", "Ge", "Ge", "Ge", "Ge", "Ge", "Ge", "Ge", "Ge", "Ge", "Ge", "Ge", "Ge", "Ge", "Ge", "Ge", "Ge", "Ge", "Ge", "Ge", "Ge", "Ge", "Ge", "Ge", "Ge", "Ge", "Ge", "Ge", "Ge", "Ge", "Ge", "Ge", "Ge", "Ge", "Ge", "Ge", "Ge", "Ge", "Ge", "Ge", "Ge", "Ge", "Ge", "Ge", "Ge", "Rh", "Rh", "Rh", "Rh", "Rh", "Rh", "Rh", "Rh", "Ta", "Ta", "Ta", "Ta", "Rh", "Rh", "Rh", "Rh", "Rh", "Rh", "Rh", "Rh", "Rh", "Rh", "Rh", "Rh", "Rh", "Rh", "Rh", "Rh", "Ta", "Ta", "Ta", "Ta", "Rh", "Rh", "Rh", "Rh", "Rh", "Rh", "Rh", "Rh"], "cartesian_positions_angstrom": [[2.01, 2.007, -13.295], [6.024, 2.011, -13.295], [2.01, 6.025, -13.295], [6.023, 6.022, -13.295], [4.014, 4.018, -13.213], [8.023, 4.017, -13.213], [8.027, 8.031, -13.212], [4.009, 8.031, -13.212], [8.029, 6.024, -11.443], [8.029, 2.011, -11.442], [4.016, 2.011, -11.443], [4.016, 6.024, -11.442], [2.009, 4.016, -11.417], [6.022, 8.03, -11.416], [6.022, 4.016, -11.413], [2.009, 8.03, -11.412], [6.022, 2.009, -9.982], [6.022, 6.024, -9.982], [2.009, 2.012, -9.982], [2.008, 6.022, -9.982], [2.015, 8.03, -8.529], [6.029, 8.03, -8.527], [6.029, 4.017, -8.528], [2.015, 4.017, -8.526], [8.036, 8.031, -7.119], [8.034, 4.016, -7.119], [4.021, 8.031, -7.12], [4.022, 4.016, -7.119], [4.014, 6.024, -5.689], [4.014, 2.01, -5.688], [0.001, 6.024, -5.689], [0.001, 2.01, -5.688], [6.02, 2.007, -4.257], [6.02, 6.02, -4.257], [2.007, 2.007, -4.257], [2.007, 6.02, -4.257], [6.02, 4.013, -2.838], [6.02, 8.027, -2.838], [2.007, 4.013, -2.838], [2.007, 8.027, -2.838], [0.0, 0.0, -1.419], [0.0, 4.013, -1.419], [4.013, 0.0, -1.419], [4.013, 4.013, -1.419], [0.0, 2.007, 0.0], [0.0, 6.02, 0.0], [4.013, 2.007, 0.0], [4.013, 6.02, 0.0], [2.007, 6.02, 1.419], [2.007, 2.007, 1.419], [6.02, 6.02, 1.419], [6.02, 2.007, 1.419], [2.007, 8.027, 2.838], [2.007, 4.013, 2.838], [6.02, 8.027, 2.838], [6.02, 4.013, 2.838], [4.013, 4.013, 4.257], [4.013, 0.0, 4.257], [8.027, 4.013, 4.257], [8.027, 0.0, 4.257], [4.01, 6.019, 5.688], [4.01, 2.006, 5.689], [8.023, 6.019, 5.688], [8.023, 2.006, 5.688], [6.016, 1.999, 7.119], [2.001, 1.999, 7.118], [2.002, 6.012, 7.119], [6.015, 6.012, 7.118], [6.015, 8.018, 8.527], [2.001, 4.004, 8.527], [6.015, 4.004, 8.528], [2.001, 8.018, 8.528], [4.003, 4.009, 9.981], [4.004, -0.001, 9.981], [8.017, 4.012, 9.981], [8.016, 8.023, 9.981], [1.996, 8.024, 11.406], [6.01, 4.011, 11.406], [1.996, 4.011, 11.408], [6.01, 8.024, 11.408], [4.003, 6.017, 11.437], [8.016, 2.003, 11.437], [4.003, 2.003, 11.441], [8.016, 6.017, 11.441], [1.996, 6.019, 13.209], [1.991, 2.004, 13.209], [6.01, 2.006, 13.209], [6.004, 6.017, 13.209], [4.002, 8.024, 13.293], [4.004, 4.014, 13.293], [8.017, 0.0, 13.293], [8.016, 4.011, 13.293], [1.998, 8.024, 15.144], [1.998, 4.011, 15.143], [6.011, 8.024, 15.143], [6.011, 4.011, 15.144], [4.002, 6.019, 15.15], [4.002, 2.006, 15.147], [8.015, 6.019, 15.147], [8.015, 2.006, 15.15], [4.004, 8.027, 16.997], [4.004, 4.012, 16.997], [8.017, 8.026, 16.997], [8.017, 4.014, 16.997], [1.993, 6.02, 16.998], [1.996, 2.007, 16.998], [6.009, 6.021, 16.998], [6.006, 2.006, 16.998], [1.999, 8.025, 18.846], [1.999, 4.012, 18.847], [6.012, 8.025, 18.847], [6.012, 4.012, 18.846], [4.003, 6.02, 18.848], [4.003, 2.006, 18.85], [8.016, 6.02, 18.851], [8.016, 2.006, 18.848]]}, "structure_relaxed_in_r2scan": {"lattice_angstrom": [[8.027, 0.0, 0.0], [0.0, 8.027, 0.0], [-2.018, 2.006, 33.906]], "species": ["Rh", "Rh", "Rh", "Rh", "Ta", "Ta", "Ta", "Ta", "Rh", "Rh", "Rh", "Rh", "Rh", "Rh", "Rh", "Rh", "Ge", "Ge", "Ge", "Ge", "Ge", "Ge", "Ge", "Ge", "Ge", "Ge", "Ge", "Ge", "Ge", "Ge", "Ge", "Ge", "Ge", "Ge", "Ge", "Ge", "Ge", "Ge", "Ge", "Ge", "Ge", "Ge", "Ge", "Ge", "Ge", "Ge", "Ge", "Ge", "Ge", "Ge", "Ge", "Ge", "Ge", "Ge", "Ge", "Ge", "Ge", "Ge", "Ge", "Ge", "Ge", "Ge", "Ge", "Ge", "Ge", "Ge", "Ge", "Ge", "Ge", "Ge", "Ge", "Ge", "Ge", "Ge", "Ge", "Ge", "Rh", "Rh", "Rh", "Rh", "Rh", "Rh", "Rh", "Rh", "Ta", "Ta", "Ta", "Ta", "Rh", "Rh", "Rh", "Rh", "Rh", "Rh", "Rh", "Rh", "Rh", "Rh", "Rh", "Rh", "Rh", "Rh", "Rh", "Rh", "Ta", "Ta", "Ta", "Ta", "Rh", "Rh", "Rh", "Rh", "Rh", "Rh", "Rh", "Rh"], "cartesian_positions_angstrom": [[2.009, 2.005, -13.26], [6.022, 2.006, -13.26], [2.009, 6.019, -13.26], [6.022, 6.018, -13.26], [4.015, 4.012, -13.154], [8.028, 4.012, -13.154], [8.028, 8.025, -13.154], [4.015, 8.025, -13.154], [8.029, 6.018, -11.443], [8.029, 2.005, -11.443], [4.015, 2.005, -11.443], [4.015, 6.018, -11.443], [2.009, 4.012, -11.398], [6.022, 8.025, -11.398], [6.022, 4.012, -11.398], [2.009, 8.025, -11.398], [6.022, 2.005, -9.971], [6.022, 6.018, -9.971], [2.009, 2.005, -9.971], [2.009, 6.018, -9.971], [2.009, 8.025, -8.538], [6.022, 8.025, -8.538], [6.022, 4.012, -8.538], [2.009, 4.012, -8.538], [8.029, 8.026, -7.125], [8.029, 4.013, -7.125], [4.015, 8.026, -7.125], [4.016, 4.013, -7.125], [4.013, 6.02, -5.694], [4.013, 2.006, -5.695], [0.0, 6.02, -5.694], [0.0, 2.006, -5.695], [6.02, 2.007, -4.257], [6.02, 6.02, -4.257], [2.007, 2.007, -4.257], [2.007, 6.02, -4.257], [6.02, 4.013, -2.838], [6.02, 8.027, -2.838], [2.007, 4.013, -2.838], [2.007, 8.027, -2.838], [0.0, 0.0, -1.419], [0.0, 4.013, -1.419], [4.013, 0.0, -1.419], [4.013, 4.013, -1.419], [0.0, 2.007, 0.0], [0.0, 6.02, 0.0], [4.013, 2.007, 0.0], [4.013, 6.02, 0.0], [2.007, 6.02, 1.419], [2.007, 2.007, 1.419], [6.02, 6.02, 1.419], [6.02, 2.007, 1.419], [2.007, 8.027, 2.838], [2.007, 4.013, 2.838], [6.02, 8.027, 2.838], [6.02, 4.013, 2.838], [4.013, 4.013, 4.257], [4.013, 0.0, 4.257], [8.027, 4.013, 4.257], [8.027, 0.0, 4.257], [4.011, 6.02, 5.698], [4.011, 2.006, 5.698], [8.024, 6.02, 5.698], [8.024, 2.006, 5.698], [6.017, 2.003, 7.131], [2.004, 2.003, 7.132], [2.004, 6.017, 7.131], [6.017, 6.017, 7.131], [6.013, 8.023, 8.55], [2.0, 4.01, 8.55], [6.013, 4.01, 8.55], [2.0, 8.023, 8.55], [4.005, 4.011, 9.987], [4.006, -0.0, 9.987], [8.019, 4.013, 9.987], [8.019, 8.025, 9.987], [1.998, 8.024, 11.417], [6.011, 4.01, 11.417], [1.998, 4.01, 11.417], [6.011, 8.024, 11.417], [4.004, 6.018, 11.462], [8.017, 2.005, 11.462], [4.004, 2.005, 11.463], [8.017, 6.018, 11.463], [1.998, 6.017, 13.175], [1.997, 2.004, 13.175], [6.012, 2.004, 13.175], [6.01, 6.017, 13.175], [4.005, 8.024, 13.281], [4.005, 4.012, 13.281], [8.018, -0.002, 13.281], [8.018, 4.011, 13.281], [1.998, 8.024, 15.13], [1.998, 4.011, 15.13], [6.011, 8.024, 15.13], [6.011, 4.011, 15.13], [4.004, 6.018, 15.116], [4.004, 2.004, 15.115], [8.017, 6.018, 15.115], [8.017, 2.004, 15.116], [4.004, 8.025, 16.966], [4.004, 4.011, 16.966], [8.018, 8.024, 16.966], [8.018, 4.012, 16.966], [1.996, 6.017, 16.965], [1.998, 2.004, 16.965], [6.011, 6.018, 16.965], [6.01, 2.004, 16.965], [1.997, 8.024, 18.815], [1.997, 4.011, 18.815], [6.011, 8.024, 18.815], [6.011, 4.011, 18.815], [4.004, 6.017, 18.8], [4.004, 2.004, 18.801], [8.017, 6.017, 18.801], [8.017, 2.004, 18.8]]}}, {"contact_face": "(100)", "contact_strains_percent": [3.9, 3.9], "area_angstrom2": 80.5, "formula": "Ge77Rh57Ta15", "electron_barrier_eV": 0.58, "hole_barrier_eV": 0.07, "interface_energy_J_per_m2": 0.34, "depth_of_the_deepest_atom_whose_bonding_differs_from_the_bulks_angstrom": 5.6, "k_mesh": [4, 4, 1], "largest_force_eV_per_angstrom": 0.085, "relaxation_settled": true, "thickest_mixed_layer_angstrom": 1.1, "contact_atoms": 72, "contact_atoms_over_3.6_angstrom_from_the_semiconductors": 35, "structure_from_the_learned_potential": {"lattice_angstrom": [[4.013, 8.027, 0.0], [-8.027, 4.013, 0.0], [-4.324, -2.966, 34.334]], "species": ["Rh", "Rh", "Ta", "Ta", "Rh", "Ta", "Rh", "Ta", "Ta", "Rh", "Rh", "Rh", "Rh", "Rh", "Rh", "Rh", "Rh", "Rh", "Rh", "Rh", "Ge", "Ge", "Ge", "Ge", "Ge", "Ge", "Ge", "Ge", "Ge", "Rh", "Ge", "Ge", "Ge", "Ge", "Ge", "Ge", "Ge", "Ge", "Ge", "Ge", "Ge", "Ge", "Ge", "Ge", "Ge", "Ge", "Ge", "Ge", "Ge", "Ge", "Ge", "Ge", "Ge", "Ge", "Ge", "Ge", "Ge", "Ge", "Ge", "Ge", "Ge", "Ge", "Ge", "Ge", "Ge", "Ge", "Ge", "Ge", "Ge", "Ge", "Ge", "Ge", "Ge", "Ge", "Ge", "Ge", "Ge", "Ge", "Ge", "Ge", "Ge", "Ge", "Ge", "Ge", "Ge", "Ge", "Ge", "Ge", "Ge", "Ge", "Ge", "Rh", "Ge", "Ge", "Ge", "Ge", "Ge", "Ge", "Ge", "Rh", "Rh", "Rh", "Rh", "Rh", "Rh", "Rh", "Rh", "Rh", "Rh", "Ta", "Ta", "Ta", "Rh", "Ta", "Rh", "Ta", "Rh", "Rh", "Rh", "Rh", "Rh", "Rh", "Rh", "Rh", "Rh", "Rh", "Rh", "Rh", "Rh", "Rh", "Rh", "Rh", "Rh", "Rh", "Ta", "Ta", "Ta", "Ta", "Ta", "Rh", "Rh", "Rh", "Rh", "Rh", "Rh", "Rh", "Rh", "Rh", "Rh"], "cartesian_positions_angstrom": [[-3.852, 10.87, -14.207], [-4.66, 5.187, -14.196], [-4.26, 8.022, -14.196], [0.57, 1.624, -14.204], [0.917, 4.424, -14.179], [-1.062, 10.436, -14.195], [-1.405, 7.588, -14.166], [1.348, 7.219, -14.164], [-1.85, 4.84, -14.162], [-2.265, 2.009, -14.141], [-2.64, 9.259, -12.363], [2.569, 5.624, -12.35], [-5.876, 6.785, -12.34], [-6.28, 4.025, -12.326], [-3.065, 6.405, -12.302], [3.004, 8.434, -12.281], [-3.502, 3.63, -12.244], [-0.643, 3.198, -12.248], [0.146, 8.857, -12.183], [-0.244, 6.019, -12.104], [-1.629, 7.696, -10.796], [1.168, 4.35, -10.793], [1.428, 7.29, -10.776], [-1.886, 4.723, -10.753], [-1.071, 10.551, -10.695], [-3.884, 10.517, -10.67], [0.546, 1.51, -10.625], [-4.657, 5.644, -10.54], [-2.226, 2.007, -10.545], [-4.119, 8.041, -9.814], [-5.819, 4.022, -8.758], [1.886, 4.766, -8.449], [-1.958, 7.299, -8.386], [1.955, 7.286, -8.374], [-1.963, 4.78, -8.307], [-4.028, 8.024, -7.217], [-3.918, 11.983, -7.27], [-3.992, 4.061, -7.102], [0.002, 7.986, -7.054], [0.014, 4.065, -7.043], [0.017, 10.052, -5.703], [-4.056, 6.058, -5.695], [-3.97, 10.033, -5.739], [-0.006, 1.952, -5.75], [-0.002, 6.028, -5.585], [2.007, 6.02, -4.257], [-2.007, 2.007, -4.257], [-2.007, 6.02, -4.257], [-2.007, 10.033, -4.257], [-6.02, 6.02, -4.257], [2.007, 8.027, -2.838], [-2.007, 4.013, -2.838], [-2.007, 8.027, -2.838], [-6.02, 4.013, -2.838], [-6.02, 8.027, -2.838], [-4.013, 8.027, -1.419], [0.0, 0.0, -1.419], [0.0, 4.013, -1.419], [0.0, 8.027, -1.419], [-4.013, 4.013, -1.419], [-4.013, 10.033, 0.0], [0.0, 2.007, 0.0], [0.0, 6.02, 0.0], [0.0, 10.033, 0.0], [-4.013, 6.02, 0.0], [-2.007, 6.02, 1.419], [-2.007, 10.033, 1.419], [-6.02, 6.02, 1.419], [2.007, 6.02, 1.419], [-2.007, 2.007, 1.419], [-2.007, 8.027, 2.838], [-6.02, 4.013, 2.838], [-6.02, 8.027, 2.838], [2.007, 8.027, 2.838], [-2.007, 4.013, 2.838], [0.0, 4.013, 4.257], [0.0, 8.027, 4.257], [-4.013, 4.013, 4.257], [-4.013, 8.027, 4.257], [0.0, 0.0, 4.257], [0.008, 6.02, 5.775], [0.032, 10.008, 5.648], [-3.96, 6.032, 5.698], [-4.078, 10.042, 5.639], [-0.005, 2.01, 5.792], [-2.972, 4.18, 9.042], [-2.036, 6.964, 6.949], [2.088, 6.825, 7.051], [-2.034, 9.474, 6.83], [-2.084, 1.305, 7.068], [-5.929, 6.039, 7.161], [-0.015, 6.093, 8.283], [-5.455, 7.486, 9.18], [-0.208, 3.876, 9.288], [-2.404, 6.944, 9.355], [-5.943, 4.691, 9.269], [-2.134, 9.891, 9.225], [2.841, 6.464, 9.359], [-3.114, 1.291, 9.367], [-3.799, 8.667, 10.569], [-3.387, 11.462, 10.761], [-4.534, 3.053, 10.645], [1.021, 2.266, 10.809], [-0.922, 8.283, 10.749], [1.42, 5.08, 10.784], [-4.179, 5.838, 10.694], [-1.338, 5.437, 10.887], [-1.752, 2.678, 10.869], [1.859, 7.879, 11.027], [-2.167, 9.859, 12.633], [-5.402, 7.474, 12.644], [-2.965, 4.254, 12.677], [-5.752, 4.638, 12.651], [0.219, 6.647, 12.708], [-2.603, 7.114, 12.654], [-0.523, 1.055, 12.71], [3.119, 6.176, 12.687], [0.59, 9.554, 12.702], [-0.127, 3.851, 12.741], [-1.384, 5.464, 14.553], [-3.754, 8.667, 14.566], [1.854, 7.866, 14.52], [-4.597, 3.059, 14.564], [1.078, 2.25, 14.56], [1.467, 5.058, 14.567], [-0.97, 8.272, 14.547], [-3.355, 11.478, 14.545], [-1.768, 2.656, 14.562], [-4.175, 5.871, 14.54], [-0.16, 3.852, 16.42], [-2.568, 7.059, 16.422], [3.066, 6.276, 16.418], [0.646, 9.462, 16.412], [-5.77, 4.662, 16.425], [0.242, 6.683, 16.409], [-2.169, 9.877, 16.419], [-0.561, 1.042, 16.41], [-2.97, 4.268, 16.417], [-5.362, 7.459, 16.425], [-1.382, 5.462, 18.288], [-3.75, 8.676, 18.289], [1.849, 7.876, 18.288], [-4.566, 3.05, 18.284], [1.048, 2.244, 18.295], [1.453, 5.065, 18.264], [-0.965, 8.263, 18.288], [-3.356, 11.481, 18.298], [-1.767, 2.654, 18.296], [-4.168, 5.868, 18.3]]}, "structure_relaxed_in_r2scan": {"lattice_angstrom": [[4.013, 8.027, 0.0], [-8.027, 4.013, 0.0], [-4.318, -2.979, 34.297]], "species": ["Rh", "Rh", "Ta", "Ta", "Rh", "Ta", "Rh", "Ta", "Ta", "Rh", "Rh", "Rh", "Rh", "Rh", "Rh", "Rh", "Rh", "Rh", "Rh", "Rh", "Ge", "Ge", "Ge", "Ge", "Ge", "Ge", "Ge", "Ge", "Ge", "Rh", "Ge", "Ge", "Ge", "Ge", "Ge", "Ge", "Ge", "Ge", "Ge", "Ge", "Ge", "Ge", "Ge", "Ge", "Ge", "Ge", "Ge", "Ge", "Ge", "Ge", "Ge", "Ge", "Ge", "Ge", "Ge", "Ge", "Ge", "Ge", "Ge", "Ge", "Ge", "Ge", "Ge", "Ge", "Ge", "Ge", "Ge", "Ge", "Ge", "Ge", "Ge", "Ge", "Ge", "Ge", "Ge", "Ge", "Ge", "Ge", "Ge", "Ge", "Ge", "Ge", "Ge", "Ge", "Ge", "Ge", "Ge", "Ge", "Ge", "Ge", "Ge", "Rh", "Ge", "Ge", "Ge", "Ge", "Ge", "Ge", "Ge", "Rh", "Rh", "Rh", "Rh", "Rh", "Rh", "Rh", "Rh", "Rh", "Rh", "Ta", "Ta", "Ta", "Rh", "Ta", "Rh", "Ta", "Rh", "Rh", "Rh", "Rh", "Rh", "Rh", "Rh", "Rh", "Rh", "Rh", "Rh", "Rh", "Rh", "Rh", "Rh", "Rh", "Rh", "Rh", "Ta", "Ta", "Ta", "Ta", "Ta", "Rh", "Rh", "Rh", "Rh", "Rh", "Rh", "Rh", "Rh", "Rh", "Rh"], "cartesian_positions_angstrom": [[-3.854, 10.877, -14.204], [-4.656, 5.198, -14.186], [-4.246, 8.038, -14.19], [0.565, 1.658, -14.2], [0.899, 4.438, -14.183], [-1.049, 10.429, -14.19], [-1.394, 7.614, -14.175], [1.356, 7.246, -14.174], [-1.863, 4.847, -14.156], [-2.268, 2.032, -14.114], [-2.627, 9.256, -12.357], [2.543, 5.649, -12.382], [-5.887, 6.826, -12.353], [-6.286, 4.032, -12.384], [-3.042, 6.441, -12.306], [2.992, 8.458, -12.274], [-3.492, 3.643, -12.193], [-0.634, 3.21, -12.21], [0.147, 8.877, -12.144], [-0.243, 6.042, -12.148], [-1.619, 7.692, -10.754], [1.173, 4.388, -10.781], [1.43, 7.288, -10.765], [-1.854, 4.76, -10.743], [-1.13, 10.606, -10.69], [-3.904, 10.475, -10.686], [0.584, 1.48, -10.622], [-4.656, 5.635, -10.616], [-2.226, 2.023, -10.514], [-4.087, 7.99, -9.691], [-5.906, 4.038, -8.733], [1.86, 4.728, -8.445], [-1.916, 7.283, -8.345], [1.957, 7.247, -8.362], [-1.971, 4.772, -8.299], [-4.005, 8.012, -7.189], [-3.95, 11.967, -7.231], [-4.024, 4.074, -7.118], [0.032, 7.984, -7.035], [-0.006, 4.051, -7.032], [0.02, 10.062, -5.706], [-4.051, 6.044, -5.68], [-3.982, 10.021, -5.715], [-0.01, 1.95, -5.734], [-0.001, 6.019, -5.579], [2.007, 6.02, -4.257], [-2.007, 2.007, -4.257], [-2.007, 6.02, -4.257], [-2.007, 10.033, -4.257], [-6.02, 6.02, -4.257], [2.007, 8.027, -2.838], [-2.007, 4.013, -2.838], [-2.007, 8.027, -2.838], [-6.02, 4.013, -2.838], [-6.02, 8.027, -2.838], [-4.013, 8.027, -1.419], [0.0, 0.0, -1.419], [0.0, 4.013, -1.419], [0.0, 8.027, -1.419], [-4.013, 4.013, -1.419], [-4.013, 10.033, 0.0], [0.0, 2.007, 0.0], [0.0, 6.02, 0.0], [0.0, 10.033, 0.0], [-4.013, 6.02, 0.0], [-2.007, 6.02, 1.419], [-2.007, 10.033, 1.419], [-6.02, 6.02, 1.419], [2.007, 6.02, 1.419], [-2.007, 2.007, 1.419], [-2.007, 8.027, 2.838], [-6.02, 4.013, 2.838], [-6.02, 8.027, 2.838], [2.007, 8.027, 2.838], [-2.007, 4.013, 2.838], [0.0, 4.013, 4.257], [0.0, 8.027, 4.257], [-4.013, 4.013, 4.257], [-4.013, 8.027, 4.257], [0.0, 0.0, 4.257], [0.004, 6.023, 5.764], [0.018, 10.011, 5.639], [-3.981, 6.03, 5.696], [-4.067, 10.041, 5.628], [-0.02, 2.009, 5.795], [-2.989, 4.168, 8.937], [-2.053, 6.938, 6.947], [2.096, 6.795, 7.042], [-2.034, 9.461, 6.83], [-2.115, 1.288, 7.041], [-5.939, 6.046, 7.167], [-0.01, 6.025, 8.258], [-5.422, 7.497, 9.19], [-0.203, 3.87, 9.358], [-2.412, 6.97, 9.342], [-5.924, 4.706, 9.293], [-2.116, 9.883, 9.224], [2.881, 6.507, 9.336], [-3.102, 1.277, 9.364], [-3.779, 8.681, 10.62], [-3.372, 11.464, 10.767], [-4.525, 3.059, 10.647], [1.045, 2.276, 10.833], [-0.918, 8.284, 10.767], [1.449, 5.101, 10.768], [-4.17, 5.852, 10.711], [-1.336, 5.466, 10.862], [-1.757, 2.682, 10.853], [1.864, 7.875, 11.016], [-2.158, 9.869, 12.646], [-5.39, 7.477, 12.66], [-2.947, 4.26, 12.662], [-5.745, 4.639, 12.639], [0.232, 6.648, 12.696], [-2.579, 7.113, 12.658], [-0.527, 1.055, 12.687], [3.117, 6.182, 12.688], [0.603, 9.566, 12.692], [-0.129, 3.869, 12.724], [-1.379, 5.468, 14.542], [-3.745, 8.672, 14.555], [1.863, 7.874, 14.511], [-4.584, 3.066, 14.553], [1.081, 2.259, 14.542], [1.47, 5.064, 14.554], [-0.957, 8.279, 14.531], [-3.346, 11.477, 14.531], [-1.757, 2.66, 14.543], [-4.166, 5.877, 14.528], [-0.154, 3.857, 16.405], [-2.56, 7.064, 16.407], [3.071, 6.283, 16.403], [0.656, 9.463, 16.393], [-5.77, 4.671, 16.402], [0.247, 6.678, 16.396], [-2.16, 9.879, 16.398], [-0.552, 1.044, 16.392], [-2.962, 4.268, 16.396], [-5.36, 7.466, 16.402], [-1.376, 5.466, 18.267], [-3.743, 8.676, 18.265], [1.852, 7.877, 18.268], [-4.564, 3.05, 18.256], [1.065, 2.254, 18.271], [1.458, 5.068, 18.255], [-0.965, 8.268, 18.259], [-3.344, 11.48, 18.277], [-1.77, 2.657, 18.272], [-4.16, 5.874, 18.266]]}}, {"contact_face": "(110)", "contact_strains_percent": [3.9, -2.1], "area_angstrom2": 64.4, "formula": "Ge57Rh55Ta15", "electron_barrier_eV": 0.67, "hole_barrier_eV": -0.02, "interface_energy_J_per_m2": 0.74, "rough_electron_barriers_at_the_semiconductors_upper_and_lower_faces_from_the_field_in_its_middle_eV": [0.53, 0.82], "depth_of_the_deepest_atom_whose_bonding_differs_from_the_bulks_angstrom": 5.7, "k_mesh": [6, 2, 1], "largest_force_eV_per_angstrom": 0.093, "relaxation_settled": true, "thickest_mixed_layer_angstrom": 1.9, "contact_atoms": 70, "contact_atoms_over_3.6_angstrom_from_the_semiconductors": 43, "structure_from_the_learned_potential": {"lattice_angstrom": [[4.013, 4.013, 0.0], [-8.027, 8.027, 0.0], [-0.001, -3.498, 35.267]], "species": ["Rh", "Rh", "Rh", "Rh", "Rh", "Rh", "Rh", "Rh", "Rh", "Ta", "Ta", "Ta", "Rh", "Rh", "Rh", "Rh", "Rh", "Rh", "Ge", "Ge", "Ge", "Rh", "Ge", "Ge", "Ge", "Rh", "Ge", "Ge", "Ge", "Ge", "Ge", "Ge", "Ge", "Ge", "Ge", "Ge", "Ge", "Ge", "Ge", "Ge", "Ge", "Ge", "Ge", "Ge", "Ge", "Ge", "Ge", "Ge", "Ge", "Ge", "Ge", "Ge", "Ge", "Ge", "Ge", "Ge", "Ge", "Ge", "Ge", "Ge", "Ge", "Ge", "Ge", "Ge", "Ge", "Ge", "Ge", "Ge", "Ge", "Ge", "Rh", "Rh", "Ge", "Ge", "Ge", "Ge", "Ge", "Ge", "Ge", "Rh", "Rh", "Rh", "Rh", "Rh", "Rh", "Rh", "Rh", "Rh", "Ta", "Ta", "Ta", "Rh", "Rh", "Rh", "Rh", "Rh", "Rh", "Rh", "Rh", "Rh", "Ta", "Ta", "Ta", "Rh", "Rh", "Rh", "Rh", "Rh", "Rh", "Rh", "Rh", "Rh", "Ta", "Ta", "Ta", "Rh", "Rh", "Rh", "Rh", "Rh", "Rh", "Rh", "Rh", "Rh", "Ta", "Ta", "Ta"], "cartesian_positions_angstrom": [[-6.034, 8.48, -13.915], [-1.362, 7.777, -13.901], [-3.349, 5.781, -13.911], [1.324, 5.102, -13.884], [-0.68, 3.111, -13.875], [-4.053, 10.457, -13.867], [-5.712, 6.114, -12.636], [-3.05, 3.415, -12.572], [-0.352, 0.767, -12.561], [-0.972, 5.449, -12.523], [1.641, 2.818, -12.491], [-3.695, 8.124, -12.508], [-6.022, 8.505, -11.241], [-3.307, 5.698, -11.207], [-1.376, 7.803, -11.141], [-0.743, 3.101, -11.082], [1.346, 5.16, -11.066], [-4.01, 10.496, -11.05], [-5.523, 6.178, -10.21], [-0.339, 0.818, -10.071], [-3.097, 3.466, -9.933], [-3.776, 7.942, -9.572], [-1.897, 6.274, -9.298], [-0.039, 4.439, -9.234], [-5.509, 9.888, -9.234], [-6.594, 7.7, -8.603], [-2.328, 9.115, -7.972], [-0.067, 8.028, -7.338], [-4.584, 7.912, -7.113], [3.548, 3.966, -7.022], [0.856, 4.025, -6.992], [0.018, 2.022, -5.705], [0.034, 6.056, -5.747], [-3.98, 5.945, -5.721], [-4.066, 9.964, -5.681], [-2.007, 10.033, -4.257], [2.007, 2.007, -4.257], [2.007, 6.02, -4.257], [-2.007, 6.02, -4.257], [-6.02, 8.027, -2.838], [2.007, 4.013, -2.838], [-2.007, 4.013, -2.838], [-2.007, 8.027, -2.838], [0.0, 8.027, -1.419], [-4.013, 8.027, -1.419], [4.013, 4.013, -1.419], [0.0, 4.013, -1.419], [-4.013, 6.02, 0.0], [-4.013, 10.033, 0.0], [0.0, 2.007, 0.0], [0.0, 6.02, 0.0], [2.007, 6.02, 1.419], [-2.007, 6.02, 1.419], [-2.007, 10.033, 1.419], [2.007, 2.007, 1.419], [-2.007, 4.013, 2.838], [-2.007, 8.027, 2.838], [-6.02, 8.027, 2.838], [2.007, 4.013, 2.838], [4.013, 4.013, 4.257], [0.0, 4.013, 4.257], [0.0, 8.027, 4.257], [-4.013, 8.027, 4.257], [0.52, 2.08, 5.741], [0.008, 6.003, 5.667], [-4.041, 5.994, 5.696], [-4.249, 10.071, 5.758], [2.276, 4.986, 6.554], [-2.148, 9.874, 6.988], [-2.02, 5.577, 7.119], [-0.838, 3.305, 7.488], [2.108, 2.717, 7.521], [0.79, 6.971, 7.968], [-2.306, 7.753, 8.425], [-6.367, 7.209, 9.109], [-0.974, 1.768, 9.271], [-4.624, 9.321, 9.13], [0.86, 3.978, 9.257], [-3.636, 4.978, 9.305], [3.376, 3.534, 10.249], [0.69, 6.225, 10.355], [-4.013, 7.164, 10.288], [-1.406, 4.202, 10.392], [1.272, 1.566, 10.359], [-1.857, 9.007, 10.486], [0.986, 3.932, 11.808], [-1.687, 6.61, 11.814], [-4.335, 9.348, 11.831], [-6.395, 7.306, 11.885], [-1.077, 1.955, 11.937], [-3.682, 4.621, 11.949], [-4.036, 6.977, 13.129], [3.324, 3.624, 13.141], [-1.335, 4.289, 13.164], [0.639, 6.276, 13.164], [1.322, 1.617, 13.145], [-2.028, 8.967, 13.189], [-6.372, 7.303, 14.531], [-1.026, 1.946, 14.546], [-3.696, 4.625, 14.556], [-4.369, 9.31, 14.531], [0.988, 3.949, 14.55], [-1.705, 6.635, 14.512], [-2.025, 8.975, 15.911], [3.331, 3.621, 15.9], [0.647, 6.297, 15.909], [-4.035, 6.967, 15.904], [1.32, 1.611, 15.901], [-1.352, 4.291, 15.906], [-4.369, 9.308, 17.276], [0.988, 3.954, 17.272], [-1.695, 6.631, 17.274], [-6.375, 7.306, 17.286], [-1.02, 1.953, 17.285], [-3.696, 4.628, 17.296], [-4.04, 6.969, 18.643], [1.318, 1.613, 18.638], [-1.354, 4.284, 18.636], [-2.026, 8.982, 18.632], [3.33, 3.622, 18.64], [0.657, 6.295, 18.634], [-6.376, 7.307, 20.033], [-1.018, 1.945, 20.027], [-3.698, 4.627, 20.013], [-4.363, 9.309, 20.004], [0.984, 3.953, 20.017], [-1.691, 6.644, 19.981]]}, "structure_relaxed_in_r2scan": {"lattice_angstrom": [[4.013, 4.013, 0.0], [-8.027, 8.027, 0.0], [0.025, -3.497, 35.229]], "species": ["Rh", "Rh", "Rh", "Rh", "Rh", "Rh", "Rh", "Rh", "Rh", "Ta", "Ta", "Ta", "Rh", "Rh", "Rh", "Rh", "Rh", "Rh", "Ge", "Ge", "Ge", "Rh", "Ge", "Ge", "Ge", "Rh", "Ge", "Ge", "Ge", "Ge", "Ge", "Ge", "Ge", "Ge", "Ge", "Ge", "Ge", "Ge", "Ge", "Ge", "Ge", "Ge", "Ge", "Ge", "Ge", "Ge", "Ge", "Ge", "Ge", "Ge", "Ge", "Ge", "Ge", "Ge", "Ge", "Ge", "Ge", "Ge", "Ge", "Ge", "Ge", "Ge", "Ge", "Ge", "Ge", "Ge", "Ge", "Ge", "Ge", "Ge", "Rh", "Rh", "Ge", "Ge", "Ge", "Ge", "Ge", "Ge", "Ge", "Rh", "Rh", "Rh", "Rh", "Rh", "Rh", "Rh", "Rh", "Rh", "Ta", "Ta", "Ta", "Rh", "Rh", "Rh", "Rh", "Rh", "Rh", "Rh", "Rh", "Rh", "Ta", "Ta", "Ta", "Rh", "Rh", "Rh", "Rh", "Rh", "Rh", "Rh", "Rh", "Rh", "Ta", "Ta", "Ta", "Rh", "Rh", "Rh", "Rh", "Rh", "Rh", "Rh", "Rh", "Rh", "Ta", "Ta", "Ta"], "cartesian_positions_angstrom": [[-6.074, 8.493, -13.898], [-1.398, 7.791, -13.885], [-3.388, 5.791, -13.903], [1.301, 5.108, -13.864], [-0.701, 3.116, -13.849], [-4.086, 10.469, -13.845], [-5.748, 6.125, -12.648], [-3.076, 3.436, -12.57], [-0.362, 0.766, -12.548], [-1.004, 5.467, -12.58], [1.621, 2.813, -12.54], [-3.734, 8.118, -12.528], [-6.041, 8.524, -11.212], [-3.316, 5.722, -11.202], [-1.435, 7.828, -11.115], [-0.758, 3.112, -11.053], [1.324, 5.166, -11.057], [-4.021, 10.51, -11.004], [-5.558, 6.174, -10.239], [-0.374, 0.848, -10.051], [-3.128, 3.463, -10.002], [-3.804, 7.93, -9.553], [-1.904, 6.25, -9.294], [-0.052, 4.462, -9.208], [-5.496, 9.85, -9.195], [-6.58, 7.683, -8.582], [-2.297, 9.07, -7.975], [0.012, 8.032, -7.347], [-4.566, 7.929, -7.098], [3.542, 3.984, -7.004], [0.867, 4.019, -6.984], [0.026, 2.037, -5.699], [0.038, 6.055, -5.737], [-3.978, 5.942, -5.716], [-4.066, 9.985, -5.664], [-2.007, 10.033, -4.257], [2.007, 2.007, -4.257], [2.007, 6.02, -4.257], [-2.007, 6.02, -4.257], [-6.02, 8.027, -2.838], [2.007, 4.013, -2.838], [-2.007, 4.013, -2.838], [-2.007, 8.027, -2.838], [0.0, 8.027, -1.419], [-4.013, 8.027, -1.419], [4.013, 4.013, -1.419], [0.0, 4.013, -1.419], [-4.013, 6.02, 0.0], [-4.013, 10.033, 0.0], [0.0, 2.007, 0.0], [0.0, 6.02, 0.0], [2.007, 6.02, 1.419], [-2.007, 6.02, 1.419], [-2.007, 10.033, 1.419], [2.007, 2.007, 1.419], [-2.007, 4.013, 2.838], [-2.007, 8.027, 2.838], [-6.02, 8.027, 2.838], [2.007, 4.013, 2.838], [4.013, 4.013, 4.257], [0.0, 4.013, 4.257], [0.0, 8.027, 4.257], [-4.013, 8.027, 4.257], [0.563, 2.086, 5.736], [0.058, 5.957, 5.701], [-4.06, 5.996, 5.705], [-4.26, 10.074, 5.752], [2.335, 5.01, 6.577], [-2.17, 9.873, 6.992], [-2.059, 5.553, 7.17], [-0.76, 3.329, 7.471], [2.121, 2.73, 7.539], [0.851, 7.044, 7.918], [-2.281, 7.75, 8.44], [-6.365, 7.208, 9.127], [-0.997, 1.806, 9.284], [-4.636, 9.307, 9.154], [0.882, 4.001, 9.291], [-3.658, 4.95, 9.363], [3.389, 3.55, 10.226], [0.711, 6.26, 10.324], [-4.026, 7.173, 10.262], [-1.386, 4.252, 10.394], [1.261, 1.636, 10.319], [-1.867, 8.996, 10.496], [0.99, 3.949, 11.803], [-1.672, 6.637, 11.823], [-4.345, 9.356, 11.821], [-6.378, 7.318, 11.898], [-1.067, 1.991, 11.953], [-3.694, 4.634, 11.989], [-4.041, 6.995, 13.119], [3.33, 3.645, 13.118], [-1.339, 4.306, 13.155], [0.651, 6.292, 13.148], [1.322, 1.644, 13.129], [-2.042, 8.996, 13.199], [-6.373, 7.327, 14.539], [-1.018, 1.96, 14.555], [-3.696, 4.634, 14.568], [-4.373, 9.325, 14.53], [0.997, 3.959, 14.55], [-1.702, 6.652, 14.494], [-2.023, 8.984, 15.898], [3.328, 3.634, 15.888], [0.652, 6.304, 15.893], [-4.031, 6.987, 15.884], [1.318, 1.629, 15.892], [-1.347, 4.304, 15.89], [-4.368, 9.318, 17.254], [0.991, 3.967, 17.256], [-1.693, 6.641, 17.249], [-6.373, 7.312, 17.258], [-1.023, 1.964, 17.263], [-3.694, 4.637, 17.273], [-4.04, 6.978, 18.63], [1.311, 1.616, 18.621], [-1.353, 4.296, 18.625], [-2.025, 8.992, 18.616], [3.336, 3.638, 18.626], [0.655, 6.306, 18.617], [-6.374, 7.309, 19.99], [-1.02, 1.956, 19.996], [-3.703, 4.639, 19.974], [-4.367, 9.317, 19.967], [0.983, 3.958, 19.986], [-1.69, 6.654, 19.931]]}}, {"contact_face": "(111)", "contact_strains_percent": [3.9, -0.1], "area_angstrom2": 80.5, "formula": "Ge79Rh53Ta15", "electron_barrier_eV": 0.63, "hole_barrier_eV": 0.02, "interface_energy_J_per_m2": 0.78, "depth_of_the_deepest_atom_whose_bonding_differs_from_the_bulks_angstrom": 4.3, "k_mesh": [6, 2, 1], "largest_force_eV_per_angstrom": 0.1, "relaxation_settled": true, "thickest_mixed_layer_angstrom": 2.2, "contact_atoms": 68, "contact_atoms_over_3.6_angstrom_from_the_semiconductors": 33, "structure_from_the_learned_potential": {"lattice_angstrom": [[4.013, 4.013, 0.0], [-12.04, 8.027, 0.0], [-3.958, 5.263, 34.423]], "species": ["Ta", "Ta", "Rh", "Rh", "Ta", "Rh", "Rh", "Rh", "Rh", "Rh", "Rh", "Rh", "Ge", "Ge", "Ge", "Ge", "Ta", "Rh", "Rh", "Rh", "Rh", "Rh", "Ge", "Rh", "Rh", "Ge", "Ge", "Ge", "Ge", "Ge", "Ge", "Ge", "Ge", "Ge", "Ge", "Ge", "Ge", "Ge", "Ge", "Ge", "Ge", "Ge", "Ge", "Ge", "Ge", "Ge", "Ge", "Ge", "Ge", "Ge", "Ge", "Ge", "Ge", "Ge", "Ge", "Ge", "Ge", "Ge", "Ge", "Ge", "Ge", "Ge", "Ge", "Ge", "Ge", "Ge", "Ge", "Ge", "Ge", "Ge", "Ge", "Ge", "Ge", "Ge", "Ge", "Ge", "Ge", "Ge", "Ge", "Ge", "Ge", "Ge", "Ge", "Ge", "Ge", "Ge", "Ge", "Ge", "Ge", "Ge", "Ge", "Ge", "Ge", "Ge", "Ge", "Ge", "Ge", "Rh", "Ge", "Rh", "Rh", "Rh", "Rh", "Rh", "Rh", "Rh", "Rh", "Rh", "Ta", "Ta", "Ge", "Rh", "Rh", "Rh", "Rh", "Rh", "Rh", "Rh", "Rh", "Ta", "Rh", "Ta", "Ta", "Rh", "Rh", "Rh", "Rh", "Rh", "Rh", "Rh", "Rh", "Rh", "Ta", "Ta", "Ta", "Rh", "Rh", "Rh", "Rh", "Rh", "Rh", "Rh", "Rh", "Rh", "Ta", "Ta", "Ta"], "cartesian_positions_angstrom": [[-2.397, 4.753, -14.64], [-7.789, 6.064, -14.559], [-5.021, 5.426, -14.586], [0.299, 4.052, -14.552], [2.977, 3.415, -14.343], [-5.719, 8.06, -14.465], [-1.699, 2.109, -14.472], [0.977, 1.42, -14.442], [-3.023, 7.428, -14.451], [-8.464, 8.756, -14.43], [-6.448, 10.759, -14.411], [-0.374, 6.785, -14.409], [0.688, 5.499, -12.596], [-7.147, 8.018, -12.439], [-4.326, 4.447, -12.416], [-1.049, 3.425, -12.375], [-10.085, 8.282, -12.356], [-5.224, 9.721, -12.225], [-0.485, 0.948, -12.203], [-6.404, 5.739, -12.246], [1.406, 3.081, -12.113], [-2.192, 5.726, -12.192], [-3.777, 7.695, -12.13], [-7.973, 10.201, -11.875], [-3.069, 3.102, -10.767], [2.099, 5.045, -10.299], [-9.699, 9.985, -10.096], [-6.241, 10.077, -10.06], [-6.218, 6.032, -9.936], [-1.275, 6.226, -9.907], [-2.027, 4.107, -8.751], [-10.02, 8.007, -8.602], [-6.068, 8.077, -8.596], [-6.01, 4.075, -8.49], [2.058, 3.698, -8.352], [-0.08, 3.948, -7.177], [-8.034, 8.017, -7.125], [-4.052, 8.031, -7.138], [-3.953, 4.121, -7.131], [-11.963, 8.035, -7.064], [-0.01, 2.017, -5.662], [-8.035, 6.016, -5.69], [-8.01, 10.02, -5.674], [0.011, 6.033, -5.754], [-4.015, 6.06, -5.659], [-6.02, 10.033, -4.257], [-2.007, 6.02, -4.257], [-6.02, 6.02, -4.257], [2.007, 2.007, -4.257], [-2.007, 2.007, -4.257], [-10.033, 8.027, -2.838], [-2.007, 8.027, -2.838], [-6.02, 8.027, -2.838], [2.007, 4.013, -2.838], [-2.007, 4.013, -2.838], [-4.013, 8.027, -1.419], [0.0, 4.013, -1.419], [-4.013, 4.013, -1.419], [-8.027, 8.027, -1.419], [4.013, 4.013, -1.419], [-8.027, 6.02, 0.0], [0.0, 6.02, 0.0], [-4.013, 6.02, 0.0], [-8.027, 10.033, 0.0], [0.0, 2.007, 0.0], [-2.007, 6.02, 1.419], [2.007, 2.007, 1.419], [-2.007, 2.007, 1.419], [-6.02, 6.02, 1.419], [-6.02, 10.033, 1.419], [-2.007, 8.027, 2.838], [2.007, 4.013, 2.838], [-2.007, 4.013, 2.838], [-6.02, 8.027, 2.838], [-10.033, 8.027, 2.838], [0.0, 4.013, 4.257], [-8.027, 8.027, 4.257], [4.013, 4.013, 4.257], [-4.013, 4.013, 4.257], [-4.013, 8.027, 4.257], [0.029, 5.996, 5.735], [-8.125, 10.025, 5.732], [-0.002, 2.01, 5.675], [-4.085, 6.055, 5.683], [-8.041, 6.014, 5.686], [-6.062, 9.336, 6.906], [-6.105, 6.778, 7.088], [-10.156, 9.878, 7.25], [-2.042, 6.104, 7.16], [-1.923, 2.013, 7.237], [-2.273, 4.094, 8.788], [-7.954, 7.602, 9.016], [-2.672, 8.097, 8.998], [3.195, 4.551, 9.063], [-4.763, 6.249, 9.161], [-0.41, 6.423, 9.159], [0.644, 3.24, 9.139], [-10.304, 8.426, 9.174], [-6.323, 9.983, 9.245], [-0.808, 4.51, 10.829], [-3.5, 5.121, 10.986], [-6.803, 8.427, 11.043], [-6.216, 5.791, 11.063], [-8.838, 6.504, 11.082], [-0.064, 1.8, 11.059], [-1.573, 7.163, 11.107], [1.909, 3.895, 11.101], [-7.602, 11.074, 11.121], [-4.205, 7.898, 11.261], [-2.7, 2.48, 11.264], [-9.419, 9.299, 11.315], [-0.351, 6.024, 13.261], [-2.338, 4.054, 13.276], [-3.055, 6.677, 13.301], [-5.736, 7.356, 13.322], [-7.743, 5.381, 13.33], [-1.666, 1.398, 13.338], [-8.376, 8.054, 13.322], [-11.059, 8.71, 13.304], [-5.037, 4.713, 13.21], [-9.078, 10.766, 13.37], [0.286, 3.393, 13.276], [-6.418, 10.057, 13.3], [0.755, 4.921, 15.518], [-9.926, 7.58, 15.496], [-4.583, 6.229, 15.518], [-1.246, 2.926, 15.54], [-7.933, 9.592, 15.526], [-2.573, 8.248, 15.506], [1.417, 2.234, 15.516], [-5.265, 8.905, 15.531], [-3.915, 3.574, 15.503], [3.464, 4.254, 15.505], [-7.26, 6.927, 15.525], [-1.909, 5.606, 15.569], [-0.094, 1.791, 17.747], [-6.814, 8.445, 17.732], [-1.443, 7.14, 17.736], [1.886, 3.808, 17.708], [-8.8, 6.457, 17.717], [-3.466, 5.104, 17.755], [-7.45, 11.167, 17.705], [-6.115, 5.783, 17.729], [-0.798, 4.462, 17.752], [-9.47, 9.151, 17.759], [-4.134, 7.778, 17.691], [-2.783, 2.434, 17.746]]}, "structure_relaxed_in_r2scan": {"lattice_angstrom": [[4.013, 4.013, 0.0], [-12.04, 8.027, 0.0], [-3.976, 5.207, 34.359]], "species": ["Ta", "Ta", "Rh", "Rh", "Ta", "Rh", "Rh", "Rh", "Rh", "Rh", "Rh", "Rh", "Ge", "Ge", "Ge", "Ge", "Ta", "Rh", "Rh", "Rh", "Rh", "Rh", "Ge", "Rh", "Rh", "Ge", "Ge", "Ge", "Ge", "Ge", "Ge", "Ge", "Ge", "Ge", "Ge", "Ge", "Ge", "Ge", "Ge", "Ge", "Ge", "Ge", "Ge", "Ge", "Ge", "Ge", "Ge", "Ge", "Ge", "Ge", "Ge", "Ge", "Ge", "Ge", "Ge", "Ge", "Ge", "Ge", "Ge", "Ge", "Ge", "Ge", "Ge", "Ge", "Ge", "Ge", "Ge", "Ge", "Ge", "Ge", "Ge", "Ge", "Ge", "Ge", "Ge", "Ge", "Ge", "Ge", "Ge", "Ge", "Ge", "Ge", "Ge", "Ge", "Ge", "Ge", "Ge", "Ge", "Ge", "Ge", "Ge", "Ge", "Ge", "Ge", "Ge", "Ge", "Ge", "Rh", "Ge", "Rh", "Rh", "Rh", "Rh", "Rh", "Rh", "Rh", "Rh", "Rh", "Ta", "Ta", "Ge", "Rh", "Rh", "Rh", "Rh", "Rh", "Rh", "Rh", "Rh", "Ta", "Rh", "Ta", "Ta", "Rh", "Rh", "Rh", "Rh", "Rh", "Rh", "Rh", "Rh", "Rh", "Ta", "Ta", "Ta", "Rh", "Rh", "Rh", "Rh", "Rh", "Rh", "Rh", "Rh", "Rh", "Ta", "Ta", "Ta"], "cartesian_positions_angstrom": [[-2.387, 4.78, -14.611], [-7.796, 6.102, -14.547], [-5.018, 5.475, -14.518], [0.282, 4.081, -14.5], [2.967, 3.455, -14.336], [-5.721, 8.124, -14.442], [-1.672, 2.161, -14.484], [0.97, 1.472, -14.387], [-3.04, 7.462, -14.393], [-8.451, 8.831, -14.386], [-6.463, 10.815, -14.341], [-0.4, 6.782, -14.344], [0.886, 5.514, -12.622], [-7.195, 8.042, -12.418], [-4.465, 4.369, -12.4], [-1.047, 3.507, -12.343], [-10.101, 8.349, -12.297], [-5.28, 9.708, -12.193], [-0.534, 1.021, -12.173], [-6.44, 5.76, -12.219], [1.389, 3.097, -12.075], [-2.458, 5.69, -12.129], [-3.816, 7.756, -12.075], [-7.983, 10.262, -11.893], [-3.17, 3.099, -10.758], [2.071, 5.07, -10.243], [-9.672, 10.029, -10.061], [-6.271, 10.088, -10.031], [-6.141, 6.016, -9.917], [-1.335, 6.169, -9.944], [-2.012, 4.082, -8.735], [-10.018, 8.016, -8.598], [-6.057, 8.079, -8.569], [-6.002, 4.034, -8.479], [2.069, 3.713, -8.3], [-0.081, 3.909, -7.15], [-8.034, 8.007, -7.114], [-4.039, 8.023, -7.111], [-3.945, 4.076, -7.125], [-11.945, 8.028, -7.036], [-0.005, 1.996, -5.636], [-8.035, 6.012, -5.681], [-8.009, 10.006, -5.67], [0.008, 6.005, -5.749], [-4.016, 6.03, -5.664], [-6.02, 10.033, -4.257], [-2.007, 6.02, -4.257], [-6.02, 6.02, -4.257], [2.007, 2.007, -4.257], [-2.007, 2.007, -4.257], [-10.033, 8.027, -2.838], [-2.007, 8.027, -2.838], [-6.02, 8.027, -2.838], [2.007, 4.013, -2.838], [-2.007, 4.013, -2.838], [-4.013, 8.027, -1.419], [0.0, 4.013, -1.419], [-4.013, 4.013, -1.419], [-8.027, 8.027, -1.419], [4.013, 4.013, -1.419], [-8.027, 6.02, 0.0], [0.0, 6.02, 0.0], [-4.013, 6.02, 0.0], [-8.027, 10.033, 0.0], [0.0, 2.007, 0.0], [-2.007, 6.02, 1.419], [2.007, 2.007, 1.419], [-2.007, 2.007, 1.419], [-6.02, 6.02, 1.419], [-6.02, 10.033, 1.419], [-2.007, 8.027, 2.838], [2.007, 4.013, 2.838], [-2.007, 4.013, 2.838], [-6.02, 8.027, 2.838], [-10.033, 8.027, 2.838], [0.0, 4.013, 4.257], [-8.027, 8.027, 4.257], [4.013, 4.013, 4.257], [-4.013, 4.013, 4.257], [-4.013, 8.027, 4.257], [0.054, 5.99, 5.72], [-8.115, 10.032, 5.732], [-0.015, 2.01, 5.662], [-4.058, 6.056, 5.662], [-8.008, 6.016, 5.694], [-6.037, 9.332, 6.879], [-6.031, 6.791, 7.015], [-10.17, 9.833, 7.23], [-2.006, 6.03, 7.133], [-1.919, 2.008, 7.233], [-2.354, 4.075, 8.789], [-7.975, 7.624, 9.03], [-2.699, 8.175, 9.032], [3.135, 4.553, 9.074], [-4.836, 6.268, 9.146], [-0.518, 6.458, 9.127], [0.687, 3.171, 9.136], [-10.337, 8.414, 9.195], [-6.323, 9.971, 9.201], [-0.848, 4.5, 10.775], [-3.548, 5.122, 10.987], [-6.818, 8.468, 11.043], [-6.25, 5.803, 11.074], [-8.897, 6.515, 11.066], [-0.101, 1.807, 11.069], [-1.616, 7.142, 11.136], [1.862, 3.927, 11.12], [-7.662, 11.079, 11.104], [-4.231, 7.873, 11.281], [-2.79, 2.49, 11.283], [-9.491, 9.281, 11.365], [-0.397, 6.003, 13.253], [-2.362, 4.069, 13.25], [-3.085, 6.676, 13.304], [-5.775, 7.346, 13.32], [-7.768, 5.388, 13.312], [-1.714, 1.399, 13.338], [-8.404, 8.04, 13.319], [-11.114, 8.68, 13.318], [-5.07, 4.707, 13.204], [-9.107, 10.768, 13.375], [0.262, 3.383, 13.29], [-6.437, 10.056, 13.294], [0.731, 4.917, 15.515], [-9.955, 7.586, 15.495], [-4.618, 6.232, 15.511], [-1.274, 2.922, 15.53], [-7.96, 9.585, 15.508], [-2.592, 8.251, 15.478], [1.386, 2.228, 15.5], [-5.292, 8.913, 15.522], [-3.931, 3.571, 15.479], [3.434, 4.239, 15.495], [-7.289, 6.913, 15.522], [-1.942, 5.598, 15.568], [-0.128, 1.775, 17.729], [-6.849, 8.436, 17.715], [-1.479, 7.125, 17.715], [1.86, 3.795, 17.701], [-8.82, 6.472, 17.711], [-3.483, 5.122, 17.734], [-7.484, 11.144, 17.685], [-6.147, 5.773, 17.706], [-0.824, 4.46, 17.747], [-9.499, 9.155, 17.761], [-4.129, 7.775, 17.641], [-2.811, 2.425, 17.723]]}}], "notes_on_the_results": {"notes": ["at hole barriers under 0.02 eV the Fermi level is inside r²SCAN's own valence band, whose holes may hold the barrier up", "in 2 of its 4 cells the two crystals have mixed, so the interface isn't abrupt: the barrier there is that of the mixed layer found, and not of the contact's own crystal and face, and the interface energy includes the heat of that reaction, as far as this thin cell and short search let it go", "the search could add or remove atoms at the chemical potentials given, as if from a reservoir, and the interface energy includes what that gained; had the two crystals been their only source, with pure elements left over, the same cells would give 1.00 J/m², or less if those elements reacted in turn"]}, "run_times": ["structure search with the learned potential PET-MAD, 4 runs (116 to 149 atoms): 620 to 1,089 s each on 16 vCPUs (AMD EPYC).", "r²SCAN relaxation in our DFT code, 4 runs (116 to 149 atoms): 89 to 208 s each on 16 vCPUs (AMD EPYC).", "r²SCAN single point in our DFT code (116 atoms): 473 s on 16 vCPUs (AMD EPYC).", "r²SCAN single point in our DFT code (149 atoms): 311 s on 60 vCPUs (Intel Xeon).", "r²SCAN single point in our DFT code, 2 runs (127 to 147 atoms): 142 to 276 s each on 16 vCPUs (AMD EPYC)."]}